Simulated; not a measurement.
{"formula": "Nb2O5", "space_group": "C2/m", "property": "point defect", "of": {"defect": "Nb vacancy", "site": ["Nb", "4i", 0.3417, 0, 0.8994]}, "method": {"name": "r²SCAN supercell at one k-point, searched from several starting structures in PBEsol, corrected for its size, and set against HSE06's band edges", "program": "VASP 6.6.1, with our DFT code for the band edges and the permittivity, and pydefect 0.10.1 for the correction", "known_error": "This sort of defect wasn't checked systematically, but donors' levels deeper than 0.1 eV were 0.4 eV from measured ones on average, and anion vacancies' 0.6 eV; formation energies were 0.5 eV off for Schottky and Frenkel pairs, nearly all in halides, and a like calculation of neutral oxygen vacancies was 0.8 eV off."}, "notes": ["Each charge's spin was chosen at a k-point that splits degenerate levels, and in PBEsol unless another came close there, so a higher one may be the true one. Only the nearest neighbours are listed, so longer bonds may be left out. An element's sites are numbered in the order in which the structure lists them.", "The remaining notes are on the crystal's structure and ground state.", "The gap in r²SCAN is typically 20 to 30% too narrow, by our tests."], "caution": "Some of these results are doubtful; see the notes after them.", "structure": {"cell": {"a": 28.752, "b": 3.8, "c": 17.712, "beta": 125.08}, "sites": [["Nb", "4i", 0.0203, 0, 0.3707], ["Nb", "4i", 0.0613, 0, 0.1015], ["Nb", "4i", 0.0751, 0, 0.9024], ["Nb", "4i", 0.1122, 0, 0.6332], ["Nb", "4i", 0.1548, 0, 0.3714], ["Nb", "4i", 0.2079, 0, 0.9021], ["Nb", "4i", 0.2476, 0, 0.6325], ["Nb", "4i", 0.3417, 0, 0.8994], ["O", "4i", 0.015, 0, 0.9403], ["O", "4i", 0.0246, 0, 0.7828], ["O", "4i", 0.0522, 0, 0.6481], ["O", "4i", 0.0652, 0, 0.5004], ["O", "4i", 0.0919, 0, 0.3687], ["O", "4i", 0.102, 0, 0.2238], ["O", "4i", 0.1298, 0, 0.0742], ["O", "4i", 0.1447, 0, 0.9132], ["O", "4i", 0.1689, 0, 0.7802], ["O", "4i", 0.1875, 0, 0.6371], ["O", "4i", 0.2082, 0, 0.5012], ["O", "4i", 0.23, 0, 0.3581], ["O", "4i", 0.2734, 0, 0.0615], ["O", "4i", 0.2855, 0, 0.9148], ["O", "4i", 0.3041, 0, 0.7764], ["O", "4i", 0.3311, 0, 0.6404], ["O", "4i", 0.3764, 0, 0.3557], ["O", "4i", 0.4114, 0, 0.0551], ["O", "4i", 0.4255, 0, 0.9113], ["O", "4i", 0.4808, 0, 0.6472]], "relaxed_in": "r²SCAN", "starting_structure": "a calculated one from the Materials Project"}, "values": {"stable_charges": null, "transition_levels": null}, "ground_state": {"method": "r²SCAN", "program": "our DFT code", "energy_above_hull_meV_per_atom": 0, "magnetic_order": "none"}, "notes_on_the_results": {"notes": ["By its imaginary polar vibration the perfect crystal would distort at 0 K, and these numbers are for the undistorted form.", "Charges from +1 to −5 were calculated, in a supercell of 168 atoms whose images lie 11.4 Å apart. There, at one mean-value k-point, away from Γ, VASP relaxed 192 defect structures with PBEsol, and then, with r²SCAN, the best at each charge that the defect held. A relaxation stops, often at its first step in the second functional, once it is predicted to gain under 4 meV more in the first or 8 meV in the second, and that gain is counted. One that runs out of steps may have up to 50 meV left. The size correction (after Kumagai and Oba) uses a static permittivity taken as 25 to over 200 by axis. In our DFT code's perturbation theory with r²SCAN a polar vibration is imaginary, at 83i cm⁻¹, so the crystal has no static permittivity of its own, and that vibration is taken as real and very soft. Each of three sites of Nb had its own search through the charges. The numbers here are for the site Nb8, on which the defect costs least in PBEsol at a charge of −5. Of the eight sites that Nb has, only three were calculated.", "The band edges are HSE06's, by our DFT code, 3.0 eV apart. Aligned by the mean electrostatic potential, HSE06's valence-band top lies 0.64 eV below r²SCAN's, and its conduction-band bottom 0.26 eV above r²SCAN's, whose gap is 2.15 eV with the supercell's settings. Unless it is said below, a deep level stays put while those edges move, so its depth changes by that edge's shift.", "The defect's levels aren't settled, since at a charge of +1 a run didn't finish or didn't settle.", "The study goes on without counting those runs of the defect, so none of the numbers below is settled. That leaves no calculated state at a charge of +1, though one there may be stable. It may lie far lower, so any formation energy below may be far too high, and any charge beyond those that were calculated is a guess. As the Fermi level rises through the gap, the defect's charge goes from 0 to −1, then −5. (0/−1) lies 0.29 eV above the valence-band top and 2.75 eV below the conduction-band bottom. (−1/−5) lies 1.91 eV above the valence-band top and 1.13 eV below the conduction-band bottom. It takes more than one electron at once (negative U), and there the charge −2 lies 0.65 eV higher, −3 lies 0.76 eV higher and −4 lies 0.94 eV higher.", "At a charge of −5, its 4 nearest O (at first 1.79 to 2.01 Å away) move about 0.05 Å outwards. At a charge of −1, with two unpaired electrons and 96% of the atoms' spin on two O, one O atom nearby moves 1.5 Å, and then has 1 O at 1.22 Å. At a charge of 0, with one unpaired electron and 92% of the atoms' spin on two O, one O atom nearby moves 1.7 Å, into the empty site, and then has 1 O at 1.25 Å.", "Formation energy, not settled: 3.19 eV with the Fermi level in mid-gap (4.42 eV at the valence-band top and −2.85 eV at the conduction-band bottom), under the conditions of growth that favour the defect most, with a chemical potential, counted from the element at 0 K, of −7.35 eV for Nb, in equilibrium with O₂ gas at 1000 K and 1 bar. Under the conditions that favour it least, it costs 4.78 eV more. Where the energy is below zero, the defect would form until it had moved the Fermi level.", "At a charge of 0 the defect can capture an electron from the conduction-band bottom, which frees 2.75 eV. Its luminescence isn't settled, since with the atoms held the charge of −1 didn't stay on the defect, so these numbers are only for information. The atoms then move, by 5.2 amu^½ Å in mass-weighted distance, and give 2.91 eV to phonons, which is more than that, so it gives off no light. Of that relaxation, 0.20 eV is the correction for the cell's size, mostly for the ions' polarisation beyond it. The motion and its forces are only those within the cell. By the forces that set off that motion, the phonons' mean energy is 23 meV, and so the Huang–Rhys factor is 127. The two states' parabolas cross 0.00 eV up, which is the classical barrier to capture without light. Any error in HSE06's gap passes into these energies.", "At a charge of +1 at least one starting structure didn't settle, or rearranged the whole cell, and is left out. At a charge of −3 or above, the vacancy's holes can bond the anions around it in many ways. So further starting structures brought those anions together, or moved one towards the empty site. The most promising new structures, if any, were also relaxed in r²SCAN, and count where it finds them clearly lower. A still lower one isn't ruled out. At a charge of −5 the correction for the cell's size is 0.1 eV. It takes the charge as a point, and hasn't been tested here at so high a charge, so what rests on that state is less sure than usual. (0/−1) lies inside r²SCAN's own valence band, and is in the gap only if it really stays put while that edge moves to HSE06's.", "The levels on the other sites are only for information, and are from r²SCAN's energies, counted from HSE06's valence-band top. On Nb7 it costs 2.36 eV more in mid-gap, and has (+1/0) at 0.65 eV; (0/−1) at 1.51 eV; (−1/−5) at 2.18 eV. On Nb1 it costs 1.39 eV more in mid-gap, and has (+3/−1) at 1.97 eV; (−1/−5) at 2.77 eV.", "Another form of this crystal is 4 meV per atom lower, so this one may be unstable to a distortion that this supercell can't hold."]}, "run_times": {"this_property": ["Our DFT code, r²SCAN single point (56 atoms, 20 k-points): 24 s on 4 vCPUs (AMD EPYC 9R45).", "Our DFT code, HSE06 single point with band energies (56 atoms, 12 k-points, bands at 4 k-points): 3.5 min on 32 vCPUs (AMD EPYC).", "Our DFT code, r²SCAN single point with band energies (56 atoms, 48 k-points, bands at 4 k-points): 41 s on 4 vCPUs (AMD EPYC 9R45).", "Our DFT code, r²SCAN DFPT Γ-point phonons, permittivity and Born charges with their ground state (56 atoms, 40 k-points, further k-points of its own for the field's response): 7.0 min on 16 vCPUs (AMD EPYC).", "pydefect, finite-size charge corrections, 230 runs: 3 to 38 s each on 4 vCPUs, summing to 23 min.", "Its runs, timed or not, include those on the perfect crystal, and any on an element, but not those behind its hull of competing phases."]}}